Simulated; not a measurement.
{"formula": "YFe7Co5", "space_group": "Imm2", "property": "plasma frequency and Fermi velocity", "method": {"name": "r²SCAN", "program": "The DFT code and BoltzTraP2 26.3.1", "known_error": "In our tests on 28 metals, its plasma frequencies missed the measured ones by 13% in the median and were mostly too high, most of all in the magnets Fe and FeSn, at 1.7 and 2.6 times the measured."}, "notes": ["BoltzTraP2 interpolated the bands from 1408 irreducible k-points. The sums over the Fermi surface are at 300 K, without spin–orbit coupling. The plasma frequency is Drude's, unscreened. All electrons are taken to have one mean free path λ, which isn't calculated. Correlations that make electrons heavier are left out.", "These are the figures of the magnetic order that is given, and can change much with that order.", "The remaining notes are on the crystal's structure and ground state.", "r²SCAN puts the magnetic metals Cr, Fe and Co too low in energy beside many of their compounds, so one that has been made can seem unstable, most of all where that element is among its competing phases.", "r²SCAN can give a metal moments that are too large, or that the real one lacks, and can choose the wrong order."], "values": {"plasma_frequency_eV": 4.12, "rms_fermi_velocity_1e5_m_per_s": 3.7, "resistivity_times_mean_free_path_1e-16_ohm_m2": 14.6, "lowest_plasma_frequency_eV": 3.94, "highest_plasma_frequency_eV": 4.42, "resistivity_times_mean_free_path_along_best_axis_1e-16_ohm_m2": 12.8, "resistivity_times_mean_free_path_along_worst_axis_1e-16_ohm_m2": 16.6, "spin_polarisation_of_current_percent": 73}, "structure": {"cell": {"a": 4.685, "b": 8.406, "c": 8.434}, "sites": [["Y", "2a", 0, 0, 0], ["Fe", "2a", 0, 0, 0.3578], ["Fe", "2a", 0, 0, 0.6397], ["Fe", "2b", 0, 0.5, 0.2705], ["Fe", "4d", 0, 0.2739, 0.5011], ["Fe", "4d", 0, 0.3595, 0.9997], ["Co", "2b", 0, 0.5, 0.7318], ["Co", "8e", 0.2498, 0.2494, 0.2509]], "relaxed_in": "r²SCAN", "starting_structure": "a calculated one from the Alexandria database"}, "ground_state": {"method": "r²SCAN", "program": "dft", "energy_above_hull_meV_per_atom": 85, "magnetic_order": "ferromagnetic"}, "notes_on_the_results": {"notes": ["The plasma frequency is 4.42 eV along a, 3.99 along b and 3.94 along c, with a root mean square of 4.12.", "The resistivity times λ is 12.8 × 10⁻¹⁶ Ω m² along a, 15.0 along b and 16.6 along c, with a harmonic mean of 14.6.", "The mean plasma frequency is 3.83 eV for the majority spin and 1.52 eV for the minority spin, which add in squares. In these sums the two spins have 0.15 and 0.46 states per eV and atom, with root-mean-square velocities of 7.04 and 1.56 × 10⁵ m/s. With one relaxation time, the current's spin polarisation is 73%, in favour of the majority spin."]}, "run_times": {"this_property": ["r²SCAN single point with band energies, 15 runs (13 atoms, 540 k-points, spin-polarised): from 49 s (bands at 200 k-points) to 2.7 min (bands at 296 k-points) on 16 vCPUs, summing to 28 min.", "BoltzTraP2, band interpolation and Boltzmann transport, 4 runs (13 atoms): from 21 s (15 bands, 89 irreducible k-points) to 34 s (16 bands, 1,408 irreducible k-points) on 4 vCPUs (AMD EPYC), summing to 1.8 min.", "Together these used 7.5 vCPU-hours."]}}